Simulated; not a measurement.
{"formula": "Bi2TiO5", "space_group": "Pnma", "property": "band gap", "method": {"name": "HSE06, without phonons or spin–orbit coupling, but for the values that name the coupling", "program": "dft", "known_error": "In our tests on 25 oxides of early transition metals to which it gave 2 to 4 eV, HSE06 missed the measured gap, mostly an edge of absorption, by 0.4 eV on average, and was usually too wide."}, "notes": ["HSE06's band edges were sought on its k-mesh, at points where the ground state's bands lie at or near their edges, and where its own levels pointed to a narrower gap. So a place that symmetry doesn't fix is usually taken from those bands, and is only rough.", "The change that spin–orbit coupling makes to the gap is from HSE06 made self-consistent with it.", "HSE06's band edges weren't searched for again with the coupling, so its gap with that may really be narrower.", "Coordinates of k are in the reciprocal axes of the conventional cell."], "caution": "The crystal's structure or ground state is in some doubt; see the notes after the results.", "structure": {"cell": {"a": 11.313, "b": 3.913, "c": 11.049}, "sites": [["Bi", "4c", 0.0807, 0.25, 0.2168], ["Bi", "4c", 0.1386, 0.25, 0.552], ["Ti", "4c", 0.2101, 0.25, 0.8639], ["O", "4c", 0.0107, 0.25, 0.3976], ["O", "4c", 0.0609, 0.25, 0.8159], ["O", "4c", 0.2546, 0.25, 0.0293], ["O", "4c", 0.2525, 0.25, 0.3725], ["O", "4c", 0.3134, 0.25, 0.7308]], "relaxed_in": "r²SCAN", "starting_structure": "a calculated one from the Alexandria database"}, "values": {"band_gap_eV": 3.74, "gap_type": "indirect", "valence_top_at": "zone-boundary point k = (0, 0.5, 0.5)", "conduction_bottom_at": "near k = (0, 0.17, 0)", "least_direct_gap_eV": 4.0, "least_direct_gap_at": "near k = (0, 0.11, 0)", "band_gap_with_spin_orbit_eV": 3.39, "least_direct_gap_with_spin_orbit_eV": 3.67}, "ground_state": {"method": "r²SCAN", "program": "dft", "energy_above_hull_meV_per_atom": 37, "band_gap_eV": 2.91, "band_gap_with_spin_orbit_eV": 2.61, "magnetic_order": "none"}, "notes_on_the_results": {"notes": ["The remaining notes are on the crystal's structure and ground state.", "Another structure of this formula, one from the Materials Project in space group Cmc2_1, lies 23 meV per atom below the crystal.", "The ground state's band edges weren't searched for again with spin–orbit coupling, so its gap with that may be too wide."]}, "run_times": {"this_property": ["HSE06 single point with band energies (32 atoms, 24 k-points, bands at 5 k-points): 52 s on 32 vCPUs (AMD EPYC).", "HSE06 single point with band energies (32 atoms, 12 k-points, bands at 3 k-points): 30 s on 16 vCPUs (AMD EPYC).", "HSE06+SOC single point with band energies (32 atoms, 12 k-points, bands at 3 k-points): 14 min on 8 vCPUs (AMD EPYC).", "Together these used 2.4 vCPU-hours."]}}